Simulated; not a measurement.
{"formula": "W3Te2Se4", "space_group": "P-6m2", "property": "point defect", "of": {"defect": "interstitial H"}, "method": {"name": "HSE06 supercell at one k-point, with the atoms held where r²SCAN+rVV10 left them after a search in PBEsol, and corrected for its size", "program": "VASP 6.6.1, with our DFT code for the band gap and the permittivities, and pydefect 0.10.1 for the correction", "known_error": "Hydrogen's levels were 0.09 eV from measured ones on average in eight semiconductors."}, "notes": ["Charges from +1 to −1 were calculated, in a supercell of 81 atoms whose images lie 10.1 Å apart. There, at one mean-value k-point, away from Γ, VASP relaxed 14 defect structures with PBEsol, and then, with r²SCAN+rVV10, the best at each charge that the defect held. A relaxation stops, often at its first step in the second functional, once it is predicted to gain under 4 meV more in the first or 8 meV in the second, and that gain is counted. One that runs out of steps may have up to 50 meV left. The size correction (after Kumagai and Oba) uses a static permittivity of 6.0 to 16.1 by axis.", "Only its likeliest places were calculated, so a lower one may have been missed. Only the nearest neighbours are listed, so longer bonds may be left out.", "A shallow level's depth isn't the hybrid's own, since the model takes its mass and permittivity from the study in r²SCAN.", "The remaining notes are on the crystal's structure and ground state.", "Without spin–orbit coupling, a narrow gap in r²SCAN+rVV10 of a compound of Sb, Te, Hg or Tl can be too wide as well as too narrow.", "With spin–orbit coupling a gap in r²SCAN+rVV10 is usually too narrow, so it needn't be nearer the real one than the gap without."], "values": {"host_band_gap_eV": 1.09, "stable_charges": [1, 0], "transition_levels": [{"charges": "+1/0", "above_valence_band_eV": 1.04, "below_conduction_band_eV": 0.05, "kind": "shallow donor"}]}, "structure": {"cell": {"a": 3.373, "c": 20.91}, "sites": [["W", "1a", 0, 0, 0], ["W", "2h", "1/3", "2/3", 0.3295], ["Te", "2h", "1/3", "2/3", 0.0893], ["Se", "2g", 0, 0, 0.251], ["Se", "2g", 0, 0, 0.4079]], "relaxed_in": "r²SCAN+rVV10", "starting_structure": "a calculated one from the Alexandria database"}, "ground_state": {"method": "r²SCAN+rVV10", "program": "our DFT code", "energy_above_hull_meV_per_atom": 50, "magnetic_order": "none"}, "notes_on_the_results": {"notes": ["VASP then ran HSE06 on three of the defect's structures and on the perfect cell, with the atoms held. Those are the states that were stable in r²SCAN or might become so, and the hybrid hasn't tested any other charge. The valence-band top is the perfect cell's highest level, moved by r²SCAN's step from its k-point to the true top, and the gap of 1.1 eV is HSE06's by our DFT code. These values leave out spin–orbit coupling, which narrows the ground state's gap by 0.24 eV.", "As the Fermi level rises through the gap, the defect's charge goes from +1 to 0. (+1/0) is shallow: no deeper state of its electron was found, and a hydrogen-like model with a calculated band mass of 0.48 free-electron masses binds it by roughly 0.049 eV. No negative state was found to be stable in the gap (though the crossing (+1/−1) lies only 0.43 eV inside the conduction band).", "Counting from the valence-band top, the study from r²SCAN+rVV10's energies, in the same gap, has (+1/0) shallow, about 0.049 eV from the conduction-band bottom by a hydrogen-like model.", "At a charge of +1, it has 3 W at 1.95 Å.", "In r²SCAN+rVV10 the lowest state at a charge of −1 came from the proton's own structure, and lies 0.25 eV below the best from the other starting structures. From +1 to that state the H stays bonded to W, and the highest filled orbital then has its largest share, 8%, on one W."]}, "run_times": {"this_property": ["Our DFT code, r²SCAN single point, 2 runs (9 atoms): 12 s (98 k-points) and 16 s (242 k-points) on 4 vCPUs (AMD EPYC).", "Our DFT code, r²SCAN single point with band energies, 2 runs (9 atoms, 98 k-points): 12 s (bands at 6 k-points) and 16 s (bands at 39 k-points) on 4 vCPUs (AMD EPYC).", "Our DFT code, HSE06 single point with band energies (9 atoms, 128 k-points, bands at 3 k-points): 1.8 min on 16 vCPUs (AMD EPYC).", "Our DFT code, r²SCAN single point with band energies (9 atoms, 162 k-points, bands at 4 k-points): 12 s on 4 vCPUs (AMD EPYC).", "Our DFT code, r²SCAN DFPT Γ-point phonons, permittivity and Born charges with their ground state (9 atoms, 242 k-points, further k-points of its own for the field's response): 75 s on 16 vCPUs (AMD EPYC).", "pydefect, finite-size charge corrections, 17 runs: 3 to 4 s each on 4 vCPUs (AMD EPYC), summing to 54 s.", "Its runs, timed or not, include those on the perfect crystal, and the semilocal search for the defect's structures."]}}